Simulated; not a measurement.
{"formula": "Cd2Sn2Sb3P", "space_group": "C2", "property": "second-order optical susceptibility", "method": {"name": "r²SCAN perturbation theory to third order, for the electrons at low frequency with the ions held, on the structure from r²SCAN+rVV10", "program": "The DFT code, with our own scripts for the figures over directions", "known_error": "The error of these figures isn't known, since our tests against measurement counted no such run."}, "notes": ["The response has local fields but no excitons, and keeps r²SCAN's own gap, which is about 0.1 eV on its k-mesh, though a mesh can miss the band edges."], "caution": "Some of these results are doubtful; see the notes after them.", "structure": {"cell": {"a": 13.976, "b": 6.402, "c": 6.34, "beta": 116.14}, "sites": [["Cd", "4c", 0.1145, 0, 0.841], ["Sn", "4c", 0.121, 0.4638, 0.3845], ["Sb", "2a", 0, 0.7268, 0], ["Sb", "4c", 0.2497, 0.7253, 0.758], ["P", "2b", 0, 0.2407, 0.5]], "relaxed_in": "r²SCAN+rVV10", "starting_structure": "a calculated one from the Open Quantum Materials Database"}, "values": {"powder_d_pm_per_V": null, "largest_d_with_pump_and_harmonic_polarised_alike_pm_per_V": null}, "ground_state": {"method": "r²SCAN+rVV10", "program": "dft", "energy_above_hull_meV_per_atom": 17, "magnetic_order": "none"}, "notes_on_the_results": {"notes": ["This run failed a check, so its figures are only in these notes, as calculated, and aren't given as values. In r²SCAN+rVV10 the gap is only 0.08 eV, under our limit of 0.3 eV, below which a response of third order may be far off. In r²SCAN+rVV10 the least direct gap is only 0.08 eV, under our limit of 0.7 eV, below which a response of third order depends strongly on the gap, and may not be converged.", "d = χ⁽²⁾/2 in pm/V, with x along a, y along b and z normal to both: d₁₆ = −4147, d₂₂ = −1155, d₁₄ = +593, d₂₃ = +155, and symmetry gives the rest.", "Kurtz and Perry's root mean square over orientations, as for a powder, is 2864 pm/V. With the pump and its harmonic polarised alike, d reaches 5120 pm/V, at θ = 84° from z and φ = 142° from x.", "The electrons' refractive index at low frequency is 3.966 for light polarised at θ = 7° from z and φ = 0° from x; 4.012 along b; 4.448 at θ = 83° from z and φ = 180° from x (x lies along a, and z is normal to a and b). Miller's ratio, the powder's d over the cube of the mean susceptibility of 16.2, is 0.673 pm/V. The run bounds its own numerical error at 49.6 pm/V in an entry of d.", "Spin–orbit coupling, which this response leaves out, closes the crystal's calculated gap, and if it closes the real one these values don't hold.", "The remaining notes are on the crystal's structure and ground state.", "In r²SCAN+rVV10, a gap as narrow as this crystal's is often half the real one, or less."]}, "run_times": {"this_property": ["r²SCAN DFPT Raman tensors and χ⁽²⁾ with their ground state (8 atoms, 4×4×4 k-mesh, 8×8×8 k-mesh for the density and further k-points of its own for the field's response): 59 min on 16 vCPUs (AMD EPYC)."]}}